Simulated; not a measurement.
{"step": "RuCl2(CO)3* → RuCl(CO)3* + Cl*", "covered_by": "Cl*, 4 in the cell, or 3.7 a nm²", "face": "RuAl(100)", "about": "Part of a network of reactions for the thermal atomic layer deposition of RuAl on itself. The slab was cut from the crystal at rev-vdW-DF2's lattice (a = 2.993 Å), and is 8.8 Å thick, with its lowest 57% of atoms held and Al outermost. In rev-vdW-DF2 it had the lowest surface energy of 8 endings of 5 low-index faces that aren't polar, each in its smallest cell, at chemical potentials midway between those of the film's equilibria with its two neighbouring solids. In rev-vdW-DF2's tests of this slab with Cl, CO and an adatom, a finer k-mesh than the energies' moved an energy of adsorption by up to 0.02 eV (0.9%), a wider cell (where the site was the same) by 0.02 eV (0.9%), and more held layers by 0.02 eV (1.2%), where the percentages are of those energies' mean size.", "method": "Plane-wave PAW DFT in our DFT code. rev-vdW-DF2 made the structures and vibrations, from starts that learned potentials proposed, and r²SCAN+rVV10, optB88-vdW and RPBE are single points on those structures. optB88-vdW is close kin to rev-vdW-DF2, so their agreement shows little. RPBE has no dispersion, so it binds large fragments too weakly, to the slab and to each other. A star marks what is adsorbed. Energies are electronic, with no zero-point energy unless they say so. PET-MAD ran with D3 dispersion. The slab is Al48Ru36, with its lowest 48 atoms held, in a cell of 1.07 nm² by 27.5 Å, with a dipole correction. Its k-mesh is 2×2 shifted for structures and 3×3 for energies, which are extrapolated from a Gaussian smearing of 0.2 eV. Each energy had a search for lower electronic states. rev-vdW-DF2's also tested for a magnet, and the other methods have spin only where it found one. In a bond or a structure the slab's atoms are marked (s) and the layer's (l), and z is from the slab's highest atom under the layer alone. Atoms count as bonded within 1.22 times the sum of their covalent radii plus 0.1 Å, and hollows of different stacking aren't told apart. Wavenumbers are with the slab held still, so by the reduced mass the stretch of a bond to one of its atoms is too low, by up to about half where that atom is much the lighter. The layer is held still too, so the stretch of a heavy atom's bond to one of its light atoms can be several times too low. The layer's copies are spectators, and whatever the equation names is added to them. Every structure has that same count, which stay whole on the slab but are arranged anew, and its energy is taken against the layer alone, as its own search arranged it, which needn't be the lowest way. What is added can squeeze the spectators into the rest of a small cell, which can cost more than on a wide face at this coverage. Only a metal atom that is added, bare or in a complex, may bond to spectators, and not if one of its ligands is their like. Any other bond to one counts as another species, and so as another step. Whether such a layer would form, or last at a process's temperature, isn't tested here. Each reactant and product is at its lowest found, in a cell of its own with the whole layer. But RuCl2(CO)3* was sought by landing the free molecule, so a lower form may lie behind a barrier. A path may pass through such a form, and the values still count from the given one.", "the_layer_alone_in_rev-vdW-DF2": {"copies_by_their_bonds": {"Cl to 1 Al": 3, "Cl to 2 Al": 1}}, "search": "The learned potential PET-MAD began 18 scans and 40 guesses with the bonds half made, tried tops in 64 further arrangements of the spectators, and refined the lowest. DFT tried 3 of its lowest paths, and a lower one may exist. Moves between sites, of the spectators too, are taken to be faster than the step.", "known_errors": ["Against 15 barriers of small molecules on Ru, Rh, Ir and NiAl, derived from measurements (three are those of functionals that match molecular beams, one of them RPBE), the mean absolute error was 0.41 eV (46% of the mean size) in rev-vdW-DF2, 0.50 (55%) in r²SCAN+rVV10, 0.35 (39%) in optB88-vdW and 0.16 (18%) in RPBE. On average rev-vdW-DF2 put the 7 from the gas 0.56 eV (77%) too low, the 5 splittings on the surface 0.29 eV (31%) too low and the 3 recombinations 0.28 eV (22%) too high. In rev-vdW-DF2, 29 differences between them of over 0.2 eV (0.87 on average) were 58% off, and 86% had the right sign. So rev-vdW-DF2 missed our pass mark (0.2 eV and 25%, with differences under 50% off and 85% right in sign). RPBE met it. Trends between faces are barely tested. No measured case had a halogen, a precursor or a large ligand, or was on Mo or a silicide.", "In all 26 whole reactions that were checked against tabulated enthalpies (of metal halides, carbonyls and RuO₄), all four methods put the way from the gaseous precursor to the film too far uphill, by a mean 1.6 to 1.9 eV a molecule (47% to 57% of the mean size). Their spread doesn't show this error, and how it's shared among the steps is unknown.", "That check is of clean faces. Among spectators only two values were checked, water's binding among O on Ru and CO's barrier to burning among O on Rh (with 0.44 of a layer, against the measured 0.5), and the mean absolute error was 0.18 eV (20% of the mean size) in rev-vdW-DF2, 0.33 (37%) in r²SCAN+rVV10, 0.18 (21%) in optB88-vdW and 0.27 (30%) in RPBE. These are too few for a pass.", "A lower arrangement may exist. A fragment that is no step's reactant has seldom had such a start.", "Of 161 random states and tops on covered faces, a search twice as long from another seed found one lower by over 0.1 eV for 29 (18%), by 1.12 eV at most, and only a higher one for 25. It found one for 1 of the 2 that had none.", "In 14 random cases with no spin in the narrower cells, VASP's r²SCAN+rVV10 gave the saddles' heights over their two ends within 0.008 eV of this program's on average (1.0% of their mean size), and 0.04 eV at worst."], "outcome": "The top is a saddle that was converged on DFT's forces, with a negative curvature along its mode. DFT relaxations from its two sides gave the structures before and after it. Those could stop at 0.05 eV/Å, so either may be a shelf and no true minimum. The Ru–Cl distance is already 2.89 Å in the minimum before this saddle, which is past what counts as a bond. DFT also followed that first stretch, and its top lies 0.00 eV lower in rev-vdW-DF2, though that is no converged saddle.", "top_above_the_reactants_eV": {"covered": {"r²SCAN+rVV10": 0.99, "optB88-vdW": 0.9, "RPBE": 1.01}}, "top_above_the_free_molecule_eV": {"covered": {"r²SCAN+rVV10": -3.34, "optB88-vdW": -3.38, "RPBE": -1.24, "signs": "agree"}}, "entrance": "PET-MAD pressed the molecule through the layer onto the slab and lifted it off in several ways, and DFT relaxed only the highest point of the lowest one or two, with the height of its centre held and springs that keep its bonds from stretching far, which can raise it. A point whose layer then moved by over 0.8 Å is passed over, so the easiest way in may be lower. It lay 2.3 Å from the slab, and at -2.03 eV against the free molecule in rev-vdW-DF2. So no clear barrier over the gas was seen, but the potential may hide one further in. In rev-vdW-DF2 it takes 1.0 eV/Å to hold it there, so it's on a steep slope, and the top lies elsewhere.", "rates": {"about": "By transition-state theory, at kT/h over the highest in free energy of the top and the two sides, with no tunnelling, diffusion or count of equivalent paths. Where two fragments meet, a constant is per site, and is to be multiplied by both coverages. The adsorbate's atoms vibrate harmonically on a rigid slab, with imaginary modes and those under 50 cm⁻¹ raised to that, which understates the entropy of what is loosely bound. They leave out the layer's own vibrations and the entropy of its arrangements. The products apart have no energy here, so no rise to them is counted.", "°C": [200, 300, 400], "forward": {"rev-vdW-DF2_zero_point_change_to_the_top_eV": -0.02, "rev-vdW-DF2_prefactor_over_the_top_at_300_°C_per_s": "2.9e+12", "log10_rate_constant_per_s": {"rev-vdW-DF2": [3.6, 5.1, 6.2], "r²SCAN+rVV10": [2.1, 3.9, 5.2], "optB88-vdW": [3.0, 4.7, 5.9], "RPBE": [1.9, 3.8, 5.1], "range": [1.7, 1.3, 1.1], "range_without_RPBE": [1.5, 1.2, 1.0]}}, "from_the_gas": {"about": "Of an ideal gas that is trapped at every collision, and then either leaves or takes this step, on 15 sites a nm². It assumes a free way to where the path begins, which may be a ready hole in the layer, so the real chance may be orders of magnitude lower.", "collisions_per_site_and_s_at_10_Pa": [5000.0, 4600.0, 4200.0], "log10_chance_per_collision_if_the_way_in_is_free": {"rev-vdW-DF2": [0.0, 0.0, 0.0], "r²SCAN+rVV10": [0.0, 0.0, 0.0], "optB88-vdW": [0.0, 0.0, 0.0], "RPBE": [0.0, 0.0, 0.0], "range": [0.0, 0.0, 0.0], "range_without_RPBE": [0.0, 0.0, 0.0]}}}, "in_rev-vdW-DF2": {"apart": {"RuCl2(CO)3*": "Ru to 1 Al; O to 1 Al (×2); Cl to 1 Al (×2)"}, "along_the_path": {"before": {"eV_against_the_top_on_the_structures_mesh": 0.0, "parting_Ru1–Cl8_Å": 2.89, "bonded": "Ru to 2 Al; C to 1 Al; O to 1 Al; Cl to 1 Al (×2)"}, "top": {"eV_against_the_top_on_the_structures_mesh": 0.0, "parting_Ru1–Cl8_Å": 3.14, "bonded": "Ru to 2 Al; C to 1 Al; O to 1 Al; Cl to 1 Al (×2)"}, "after": {"eV_against_the_top_on_the_structures_mesh": -0.07, "parting_Ru1–Cl8_Å": 3.86, "bonded": "Ru to 2 Al; C to 1 Al; O to 1 Al; Cl to 1 Al (×2)"}}, "at_the_top": {"bonds_to_the_slab_Å": {"Ru1–Al(s)": [2.81, 2.84], "C6–Al(s)": [2.11], "O7–Al(s)": [2.04], "Cl8–Al(s)": [2.21], "Cl9–Al(s)": [2.26]}, "own_bonds_Å": {"Ru1–C2": 1.87, "C2–O3": 1.16, "Ru1–C4": 1.9, "C4–O5": 1.15, "Ru1–C6": 1.9, "C6–O7": 1.24, "Ru1–Cl9": 2.6}, "bader_charge_e": -2.36, "bader_charges_e": {"Ru1": 0.52, "C2": 0.83, "O3": -1.09, "C4": 0.99, "O5": -1.07, "C6": 0.24, "O7": -1.26, "Cl8": -0.79, "Cl9": -0.72}, "work_function_eV": {"the_layer_alone": 5.47, "with_it": 5.42}, "wavenumbers_cm-1": "11i 45 49 73 81 83 107 110 114 138 168 172 245 270 276 338 379 408 421 446 503 512 524 643 1482 1942 2039", "to_the_nearest_spectators_Å": ["C2–Cl(l) 3.24", "Cl8–Cl(l) 3.38", "O3–Cl(l) 3.51"], "structure_Å": "Ru1 0.00 0.00 2.11; C2 -1.43 -1.13 2.50; O3 -2.23 -1.87 2.89; C4 0.05 0.27 3.99; O5 0.02 0.44 5.13; C6 -0.73 1.68 1.62; O7 -1.66 2.48 1.79; Cl8 1.03 -2.97 2.15; Cl9 2.58 0.29 2.15; Al(s) 0.34 1.62 -0.20; Al(s) -1.36 -0.94 -0.17; Al(s) -2.11 3.18 -0.07; Al(s) 1.11 -2.66 -0.03; Al(s) 2.82 -0.05 -0.07; Cl(l) -4.25 0.41 2.07; Cl(l) 4.39 -2.84 1.78; Cl(l) -3.86 -4.77 1.79"}}, "notes": ["On the clean face's lowest proposed path DFT found no saddle, as it only falls towards the products, so there is no top to compare."], "doubts": ["Some of these results are doubtful; see the notes after them."], "notes_on_the_results": {"doubts": ["In rev-vdW-DF2 2 of 5 starts of RuCl2(CO)3* on the clean face didn't stay as they were. The lowest of those became Ru(CO)3* + 2 Cl*, 1.53 eV below the given state, which may be short-lived.", "On PET-MAD 28 of 112 starts of RuCl2(CO)3* on the clean face broke up, so it may split as it lands. Its state is only the lowest that stayed whole."]}, "run_times": ["a search for a fragment's layers with the learned potential PET-MAD (104 atoms): 2,814 s on 16 vCPUs (AMD EPYC).", "anneals by molecular dynamics, and relaxations with a learned potential, and not DFT (88 atoms): 114 s on one shared H100.", "relaxations with a learned potential, and not DFT (88 atoms): 1 s on one shared H100.", "rev-vdW-DF2 relaxation of a slab in our DFT code, 5 runs (88 atoms): 53 to 90 s each on 16 vCPUs (AMD EPYC).", "rev-vdW-DF2 single point on a slab in our DFT code, with a search for lower electronic states, 4 runs (88 to 97 atoms): 24 to 328 s each on 16 vCPUs (AMD EPYC, Intel Xeon).", "a search for a fragment's poses with the learned potential PET-MAD (93 atoms): 1,838 s on 16 vCPUs (Intel Xeon).", "a search for a step's saddles with the learned potential PET-MAD, 2 runs (93 to 97 atoms): 855 to 1,560 s each on 16 vCPUs (AMD EPYC).", "a search for a fragment's poses among spectators with the learned potential PET-MAD (97 atoms): 898 s on 16 vCPUs (Intel Xeon).", "rev-vdW-DF2 search for a saddle and its ends in our DFT code, with the learned potential PET-MAD choosing the steps, 2 runs (97 atoms): 938 to 1,944 s each on 16 vCPUs (Intel Xeon).", "r²SCAN+rVV10 single point on a slab in our DFT code, with a search for lower electronic states, 2 runs (88 to 97 atoms): 126 to 219 s each on 16 vCPUs (AMD EPYC, Intel Xeon).", "optB88-vdW single point on a slab in our DFT code, with a search for lower electronic states, 2 runs (88 to 97 atoms): 46 to 116 s each on 16 vCPUs (AMD EPYC, Intel Xeon).", "RPBE single point on a slab in our DFT code, with a search for lower electronic states, 2 runs (88 to 97 atoms): 31 to 124 s each on 16 vCPUs (AMD EPYC, Intel Xeon).", "rev-vdW-DF2 force constants of an adsorbate by finite differences in our DFT code, 2 runs (97 atoms): 444 to 485 s each on 16 vCPUs (AMD EPYC)."]}